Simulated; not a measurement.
{"formula": "CdZn3O4", "space_group": "Pmn2_1", "property": "point defect", "of": {"defect": "Cd on Zn's site", "site": ["Zn", "4b", 0.2486, 0.3361, 0.5005]}, "method": {"name": "DD-RSH-CAM supercell at one k-point, with the atoms held where r²SCAN left them after a search in PBEsol, and corrected for its size", "program": "VASP 6.6.1, with our DFT code for the band gap and the permittivities, and pydefect 0.10.1 for the correction"}, "notes": ["An electron that might trap itself beside it wasn't sought. Only the nearest neighbours are listed, so longer bonds may be left out.", "In our tests on nine oxides of Zn, Cd or main-group metals, DD-RSH-CAM's gap was always wider than the measured one, by 0.7 eV on average. So this gap may be too wide, and levels may lie nearer one edge or both than is given.", "The remaining notes are on the crystal's structure and ground state.", "The gap of an oxide of Zn, Cd, In or tetravalent Sn in r²SCAN is often half the real one."], "caution": "Some of these results are doubtful; see the notes after them.", "values": {"host_band_gap_eV": 3.11, "stable_charges": [0], "transition_levels": []}, "structure": {"cell": {"a": 6.657, "b": 5.757, "c": 5.338}, "sites": [["Cd", "2a", 0, 0.1637, 0], ["Zn", "2a", 0, 0.8226, 0.4986], ["Zn", "4b", 0.2486, 0.3361, 0.5005], ["O", "2a", 0, 0.1585, 0.583], ["O", "2a", 0, 0.8025, 0.129], ["O", "4b", 0.2325, 0.6545, 0.6319]], "relaxed_in": "r²SCAN", "starting_structure": "a calculated one from the Alexandria database"}, "ground_state": {"method": "r²SCAN", "program": "our DFT code", "energy_above_hull_meV_per_atom": 25, "magnetic_order": "none"}, "notes_on_the_results": {"notes": ["Charges from +2 to −2 were calculated, in a supercell of 64 atoms whose images lie 10.3 Å apart. There, at one mean-value k-point, away from Γ, VASP relaxed 18 defect structures with PBEsol, and then, with r²SCAN, the best at each charge that the defect held. A relaxation stops, often at its first step in the second functional, once it is predicted to gain under 4 meV more in the first or 8 meV in the second, and that gain is counted. One that runs out of steps may have up to 50 meV left. The size correction (after Kumagai and Oba) uses a static permittivity of 9.7 to 10.6 by axis. Of two sites it is on the one that is lowest at a charge of 0, by 0.10 eV in PBEsol. Its other charges were started only there, and on another site its levels may differ.", "VASP then ran DD-RSH-CAM on two of the defect's structures and on the perfect cell, with the atoms held. Those are the states that were stable in r²SCAN or might become so, and the hybrid hasn't tested any other charge. The valence-band top is the perfect cell's highest level, moved by r²SCAN's step from its k-point to the true top, and the gap of 3.1 eV is DD-RSH-CAM's by our DFT code. DD-RSH-CAM's share of exact exchange falls from 100% at short range to 20% at long range, which is the inverse of the crystal's electronic permittivity, and is half way between at 0.4 Å.", "The defect is neutral at every Fermi level, with no level found in the gap. No positive state was found to be stable in the gap (though the crossing (+2/0) lies only 0.03 eV inside the valence band). No negative state was found to be stable in the gap.", "Counting from the valence-band top, the study from r²SCAN's energies, in HSE06's gap of 2.0 eV, has no level in the gap.", "At a charge of 0, it has 4 O at 2.17 Å, where Zn had 4 O at 1.97 to 1.99 Å.", "At a charge of +2, DD-RSH-CAM leaves a force of 1.5 eV/Å, net of any in the perfect cell, on an atom of a localised state that misses being stable by 0.06 eV, so that state might gain up to some tenths of an eV by relaxing.", "The remaining notes are on the crystal's structure and ground state.", "Learned potentials relaxed some other structures of this formula and put them higher, and DFT didn't calculate them, so one may still be lower."], "on_the_method": {"known_error": "This sort of defect wasn't checked systematically, but donors' levels deeper than 0.1 eV were 0.4 eV from measured ones on average, and anion vacancies' 0.2 eV."}}, "run_times": {"this_property": ["Our DFT code, r²SCAN DFPT permittivity and Born charges with their ground state (16 atoms, 200 k-points, 990-point k-mesh for the density and further k-points of its own for the field's response): 5.7 min on 16 vCPUs (AMD EPYC).", "Our DFT code, RPA@r²SCAN dielectric matrix at one q-point with its ground state (16 atoms, 2 k-points, 854 empty bands, 150 eV screening cutoff): 17 s on 16 vCPUs (Intel Xeon).", "Our DFT code, DD-RSH-CAM single point (16 atoms, 90 k-points): 2.2 min on 16 vCPUs (Intel Xeon).", "Our DFT code, r²SCAN single point (16 atoms, 48 k-points): 13 s on 4 vCPUs (Intel Xeon).", "Our DFT code, HSE06 single point (16 atoms, 90 k-points): 2.0 min on 16 vCPUs (Intel Xeon).", "Our DFT code, r²SCAN single point with band energies (16 atoms, 108 k-points, bands at 4 k-points): 26 s on 4 vCPUs (Intel Xeon).", "Our DFT code, r²SCAN DFPT Γ-point phonons, permittivity and Born charges with their ground state (16 atoms, 200 k-points, 990-point k-mesh for the density and further k-points of its own for the field's response): 4.9 min on 16 vCPUs (AMD EPYC).", "pydefect, finite-size charge corrections, 15 runs: 2 to 3 s each on 4 vCPUs (AMD EPYC), summing to 33 s.", "Its runs, timed or not, include those on the perfect crystal, and the semilocal search for the defect's structures."]}}